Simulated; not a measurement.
{"formula": "GdCd", "space_group": "Pm-3m", "property": "orbital make-up of the electronic states", "method": {"name": "r²SCAN, with Löwdin's projections of the states", "program": "our DFT code", "known_error": "In our tests on 61 crystals, our DFT code and VASP agreed within 0.05 eV on a centre and 1 point on a share nine times in ten, but another choice of orbitals often changes a share by 10 to 60% of itself, and typically moves a centre by 0.1 eV, or by 0.3 for an early metal's d and 0.7 for a metal's p."}, "notes": ["Our DFT code projects the states on free atoms' orbitals, made orthogonal by Löwdin's method, and our own script averages over energy, so counts and shares are approximate.", "A shell's centre is the mean energy of the middle 80% of its filled states, over all its element's atoms, and its marks are the means around their 10% and 90% points. Its count includes its share of the bonds, so a formally empty shell has one too.", "In our tests against measurement (in arXiv:1505.05245 and arXiv:2007.11150), r²SCAN put the d states of Zn and Cd 1.6 to 3.2 eV too high.", "r²SCAN puts Gd's filled 4f states about 3 eV too high, and its empty ones too low.", "Energies are from the Fermi level, and states are counted down to −12 eV, or −17 for Gd 5d and Cd 4d. A shell may have gaps between its marks, so its centre is a mean and needn't be a level. Weight in a distant band can pull a mark far out, and the centre too.", "Densities of states are of both spins, and are converged to about 5%, except beside narrow peaks and in dips. Those at the Fermi level are averaged over about 0.1 eV, so beside a steep edge they take in its tail.", "The rest of the states lies in shells that aren't named, such as most elements' outer s, or in no orbital, as between the atoms. Most metals' empty p shells aren't projected on, so their neighbours' counts and shares take in part of that weight.", "The d shell of Gd is wide enough to take in part of the neighbours' states, so its weight in the filled states and at the Fermi level can be too high.", "These states are calculated without spin–orbit coupling, which would split Gd 4f.", "The remaining notes are on the crystal's structure and ground state.", "r²SCAN can choose the wrong magnetic order in a metal."], "structure": {"cell": {"a": 3.758}, "sites": [["Gd", "1a", 0, 0, 0], ["Cd", "1b", 0.5, 0.5, 0.5]], "relaxed_in": "r²SCAN", "starting_structure": "a calculated one from the Materials Project"}, "values": {"filled_shells": {"Gd 5d": {"electrons_per_atom": 2.6, "centre_eV": -1.44, "lower_mark_eV": -4.4, "upper_mark_eV": -0.2}, "Gd 4f": {"electrons_per_atom": 7.0, "centre_eV": -5.64, "lower_mark_eV": -5.7, "upper_mark_eV": -5.6}, "Cd 4d": {"electrons_per_atom": 9.9, "centre_eV": -8.9, "lower_mark_eV": -9.0, "upper_mark_eV": -8.7}}, "states_at_the_fermi_level_per_eV_per_atom": 0.57, "mean_states_per_eV_per_atom_in_ranges_from_the_fermi_level": {"−1.5 to 0 eV": 0.77, "−0.3 to 0 eV": 0.8, "0 to 0.3 eV": 0.46, "0 to 1.5 eV": 1.25}, "shares_at_the_fermi_level_percent": {"Gd 5d": 71, "Gd 4f": 4, "Cd 4d": 1, "the rest": 25}, "states_at_the_fermi_level_per_eV_per_atom_of_its_element": {"Gd 5d": 0.81, "Gd 4f": 0.042, "Cd 4d": 0.009}}, "ground_state": {"method": "r²SCAN", "program": "our DFT code", "energy_above_hull_meV_per_atom": 0, "magnetic_order": "ferromagnetic"}, "notes_on_the_results": {"notes": ["Within 1.5 eV of the Fermi level the density of states, per eV and atom and averaged over about 0.1 eV, is highest (12.30) at the upper end of that range. Within 1.5 eV of the Fermi level it is lowest (0.40) at +0.30 eV."]}, "run_times": {"this_property": ["Our DFT code, r²SCAN single point with density of states (2 atoms, 10×10×10 k-mesh, 18×18×18 k-mesh for the density of states, spin-polarised): 15 s on 4 vCPUs (AMD EPYC)."]}}